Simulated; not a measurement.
{"formula": "RbPu(AsO4)2", "space_group": "P-1", "property": "refractive index and optical absorption", "method": {"name": "r²SCAN by independent particles, moved to HSE06's gap, without excitons, local fields, phonons or spin–orbit coupling", "program": "dft", "known_error": "We have no test on magnets, and in our tests on 54 other crystals with direct gaps over 1.2 eV, it missed the refractive index measured below the gap by 3% on average."}, "notes": ["In a magnet one shift for all transitions is crude, and those within an ion's own shell, which colour many such crystals, are missing. With Pu, spin–orbit coupling could lower the edge by anything from almost nothing to about 1.2 eV, and no value from this spectrum is corrected for that. If p, d or f levels of Pu form a band edge, spin–orbit coupling mixes them, which can brighten a weak or forbidden transition, though not one that parity forbids, and can shrink the spread between polarisations. r²SCAN misplaces the f levels of Pu, so the transitions from or to them are unreliable.", "Spin–orbit coupling, which is left out, splits a partly filled f shell, and may change the gap and this spectrum markedly.", "The onsets share the error of HSE06's gap. We have no test on such magnets, and in our tests on four magnetic dioxides of actinides HSE06 missed the measured gap by 0.3 eV on average.", "The remaining notes are on the crystal's structure and ground state.", "A partly filled 5f shell has several states in r²SCAN, and a calculation can end in one that is up to 0.1 eV per atom above the lowest, with another gap and another ranking of the magnetic orders. An order of the 5f electrons can distort a crystal far more here than it really does: in our tests it strained a cubic one by 3.5%.", "r²SCAN puts the filled 5f levels of plutonium too high and the empty ones too low, so the real gap may be much wider than r²SCAN's, as it was by 1.5 to 2 eV in our tests of three dioxides.", "r²SCAN can choose the wrong magnetic order, or give one to a crystal that really has none."], "caution": "The crystal's structure or ground state is in some doubt; see the notes after the results.", "structure": {"cell": {"a": 5.205, "b": 5.471, "c": 9.05, "alpha": 73.45, "beta": 76.34, "gamma": 62.73}, "sites": [["Rb", "1a", 0, 0, 0], ["Pu", "1h", 0.5, 0.5, 0.5], ["As", "2i", 0.2022, 0.22, 0.2928], ["O", "2i", 0.1666, 0.5855, 0.6956], ["O", "2i", 0.2424, 0.8773, 0.3536], ["O", "2i", 0.3098, 0.2822, 0.438], ["O", "2i", 0.3631, 0.2815, 0.1178]], "relaxed_in": "r²SCAN", "starting_structure": "a calculated one from the Alexandria database"}, "values": {"refractive_index_at_long_wavelengths": 1.81, "electronic_permittivity": 3.29, "refractive_index_at_589_nm": 1.88, "refractive_index_at_589_nm_by_polarisation": {"at 31° from a": 1.85, "at 22° from b": 1.89, "at 45° from c": 1.92}, "birefringence_at_long_wavelengths": 0.057, "birefringence_at_589_nm": 0.071, "abbe_number": 12, "onset_of_direct_absorption_at_1_per_μm_eV": 3.01, "onset_above_band_gap_eV": 0.32, "onset_of_direct_absorption_at_10_per_μm_eV": 3.68, "direct_absorption_at_589_nm_per_μm": 0, "efficiency_of_an_ideal_solar_cell_0.5_μm_thick_by_direct_absorption_percent": 4.4}, "ground_state": {"method": "r²SCAN", "program": "dft", "energy_above_hull_meV_per_atom": 42, "magnetic_order": "antiferromagnetic", "kind_of_order_is_decided_in_this_method": false}, "notes_on_the_results": {"notes": ["Every transition is moved up by 1.37 eV, which makes the least direct gap 2.76 eV, as in HSE06. The band gap in HSE06 is 2.69 eV, and without phonons nothing is absorbed between the two.", "The transition across r²SCAN's least direct gap is forbidden or nearly so: its Kane energy 2|p|²/m is under 0.01 eV. No transition at that point up to 3.0 eV higher has a mean Kane energy of 1 eV.", "Some polarisation reaches 1 per μm at 2.99 eV, and at 3.38 eV all of them do, a spread of 0.40 eV. The first polarisation lies at 49° from b and the last at 20° from a, 90° apart.", "Up to 10 eV, the mean ε₂, smoothed by 0.1 eV, has 5 peaks, of which the lowest in energy and the most prominent are 0.70 at 3.2 eV, 2.5 at 3.9 eV, 2.4 at 5.8 eV and 3.4 at 8.9 eV.", "Sunlight (AM1.5G) offers 4.1 mA/cm² above the band gap of 2.69 eV, of which a film 500 nm thick on a mirror, with no reflection at its front, absorbs 2.0 by direct transitions. With only the radiative loss of a perfect absorber with that gap, a film's efficiency would be 4.4%.", "The remaining notes are on the crystal's structure and ground state.", "The crystal's relaxation began in space group R-3m with 12 atoms in the primitive cell, and didn't keep that symmetry.", "The ground state's moments on plutonium are the spins alone, without the orbital moments that spin–orbit coupling brings. The real moments on plutonium, and their order, may be quite different, or they may vanish.", "The magnetic order is undecided, since the states that were compared may fill their orbitals differently."]}, "run_times": {"this_property": ["HSE06 single point with band energies, 2 runs (24 atoms, 16 k-points, bands at 4 k-points, spin-polarised): 17 to 20 min each on 16 vCPUs (Intel Xeon).", "PBEsol+U single point, 2 runs (24 atoms, 6 k-points, spin-polarised): 40 to 90 s each on 4 vCPUs (Intel Xeon).", "PBEsol+U search for the lowest filling of the orbitals (24 atoms, 6 k-points, spin-polarised, light settings): 3.8 min on 4 vCPUs (Intel Xeon).", "r²SCAN single point with independent-particle optics, 2 runs (24 atoms, 96 k-points, spin-polarised): 2.6 min (1 k-point for the optics, 57 empty bands) and 41 min (110 empty bands, k·p interpolation between the k-points) on 16 vCPUs (Intel Xeon).", "Together these used 22 vCPU-hours."]}}